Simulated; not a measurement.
{"series": "Ions by the loss of Cl from ZrClₙ(OEt), in the gas", "what_changes": "the number of Cl ligands, n", "about": "These values are gathered from the members' own records, and the series may have further members that aren't given here. A pair of members is compared in the methods that have both. The methods disagree on it if two put it in opposite orders, each by more than any stated margin, and it's otherwise too close to tell if one is within that margin. Signs are counted likewise. A percentage is null where the mean size is within the margin. Agreement between methods doesn't show that they're right.", "quantities": [{"quantity": "the threshold at 0 K of dissociative attachment, with the electron on what is lost, in eV", "methods_and_checks": ["A threshold is the least energy that an electron has to bring for the parts at rest, with no barrier or resonance calculated, and a negative one means that the step gives out energy. Single points in PySCF, in a triple-zeta basis with diffuse functions (quadruple zeta for CCSD(T)), on ωB97X-D3(BJ) structures, with a shared spin–orbit shift and, unless the value is vertical, zero-point energy. A member may never have been made. Each ion has the lowest form that any start reached. Other isomers weren't searched for, and may lie lower. Thresholds of attachment aren't checked against measurements."], "members": [{"member": "e⁻ + ZrCl(OEt) → Zr(OEt) + Cl⁻", "note": "The singlet of ZrCl(OEt) lies too close to its triplet to be sure of its spin. In the reference determinant of B2GP-PLYP-D3(BJ), Zr(OEt) is a mixture of spins (⟨S²⟩ is 0.95, against 0.75 for a pure doublet), which makes B2GP-PLYP-D3(BJ) less sure.", "ωB97M-V": 1.5, "PBE0-D3(BJ)": 1.8, "r²SCAN-D4": 1.81, "B2GP-PLYP-D3(BJ)": 1.68, "CCSD(T)": 1.46}, {"member": "e⁻ + ZrCl2(OEt) → ZrCl(OEt) + Cl⁻", "note": "The singlet of ZrCl(OEt) lies too close to its triplet to be sure of its spin.", "ωB97M-V": 1.84, "PBE0-D3(BJ)": 1.81, "r²SCAN-D4": 1.82, "B2GP-PLYP-D3(BJ)": 1.91, "CCSD(T)": 1.9}, {"member": "e⁻ + ZrCl3(OEt) → ZrCl2(OEt) + Cl⁻", "ωB97M-V": 1.4, "PBE0-D3(BJ)": 1.44, "r²SCAN-D4": 1.46, "B2GP-PLYP-D3(BJ)": 1.54, "CCSD(T)": 1.47}], "agreement": {"margin": 0.05, "all methods": {"on_each_member's_sign": {"agree": 3, "disagree": 0}, "on_each_pair's_order": {"agree": 1, "disagree": 0, "too_close_to_tell": 2}}, "PBE0-D3(BJ) against ωB97M-V": {"on_each_member's_sign": {"agree": 3, "disagree": 0}, "on_each_pair's_order": {"agree": 2, "disagree": 0, "too_close_to_tell": 1}, "mean_difference": 0.103, "mean_absolute_difference_as_percent_of_the_mean_size": 7.8, "mean_absolute_difference_in_changes_between_members_as_percent_of_their_mean_size": 75.0}, "r²SCAN-D4 against ωB97M-V": {"on_each_member's_sign": {"agree": 3, "disagree": 0}, "on_each_pair's_order": {"agree": 2, "disagree": 0, "too_close_to_tell": 1}, "mean_difference": 0.117, "mean_absolute_difference_as_percent_of_the_mean_size": 8.2, "mean_absolute_difference_in_changes_between_members_as_percent_of_their_mean_size": 75.0}, "B2GP-PLYP-D3(BJ) against ωB97M-V": {"on_each_member's_sign": {"agree": 3, "disagree": 0}, "on_each_pair's_order": {"agree": 3, "disagree": 0}, "mean_difference": 0.13, "mean_absolute_difference_as_percent_of_the_mean_size": 8.2, "mean_absolute_difference_in_changes_between_members_as_percent_of_their_mean_size": 25.0}, "CCSD(T) against ωB97M-V": {"on_each_member's_sign": {"agree": 3, "disagree": 0}, "on_each_pair's_order": {"agree": 2, "disagree": 0, "too_close_to_tell": 1}, "mean_difference": 0.03, "mean_absolute_difference_as_percent_of_the_mean_size": 3.6, "mean_absolute_difference_in_changes_between_members_as_percent_of_their_mean_size": 25.0}}}, {"quantity": "the threshold at 0 K of dissociative ionisation, in eV", "methods_and_checks": ["A threshold is the least energy that an electron has to bring for the parts at rest, with no barrier or resonance calculated, and a negative one means that the step gives out energy. Single points in PySCF, in a triple-zeta basis with diffuse functions (quadruple zeta for CCSD(T)), on ωB97X-D3(BJ) structures, with a shared spin–orbit shift and, unless the value is vertical, zero-point energy. A member may never have been made. Each ion has the lowest form that any start reached. Other isomers weren't searched for, and may lie lower. The check that follows covers only the members that are marked as within it. On 16 measured thresholds of dissociative ionisation (of halomethanes, three hydrides and three carbonyls), ωB97M-V is off by a mean of 0.25 eV (2.1%), which passes the limit of 3% that was set beforehand, as do its trends."], "members": [{"member": "e⁻ + ZrCl(OEt) → Zr(OEt)⁺ + Cl + 2 e⁻", "note": "The singlet of ZrCl(OEt) lies too close to its triplet to be sure of its spin.", "ωB97M-V": 11.03, "PBE0-D3(BJ)": 11.02, "r²SCAN-D4": 11.06, "B2GP-PLYP-D3(BJ)": 11.01, "CCSD(T)": 11.04}, {"member": "e⁻ + ZrCl2(OEt) → ZrCl(OEt)⁺ + Cl + 2 e⁻", "ωB97M-V": 11.74, "PBE0-D3(BJ)": 11.68, "r²SCAN-D4": 11.71, "B2GP-PLYP-D3(BJ)": 11.74, "CCSD(T)": 11.78}, {"member": "e⁻ + ZrCl3(OEt) → ZrCl2(OEt)⁺ + Cl + 2 e⁻", "ωB97M-V": 12.06, "PBE0-D3(BJ)": 11.99, "r²SCAN-D4": 12.02, "B2GP-PLYP-D3(BJ)": 12.06, "CCSD(T)": 12.08}], "agreement": {"margin": 0.05, "all methods": {"on_each_member's_sign": {"agree": 3, "disagree": 0}, "on_each_pair's_order": {"agree": 3, "disagree": 0}}, "PBE0-D3(BJ) against ωB97M-V": {"on_each_member's_sign": {"agree": 3, "disagree": 0}, "on_each_pair's_order": {"agree": 3, "disagree": 0}, "mean_difference": -0.0467, "mean_absolute_difference_as_percent_of_the_mean_size": 0.4, "mean_absolute_difference_in_changes_between_members_as_percent_of_their_mean_size": 5.8}, "r²SCAN-D4 against ωB97M-V": {"on_each_member's_sign": {"agree": 3, "disagree": 0}, "on_each_pair's_order": {"agree": 3, "disagree": 0}, "mean_difference": -0.0133, "mean_absolute_difference_as_percent_of_the_mean_size": 0.3, "mean_absolute_difference_in_changes_between_members_as_percent_of_their_mean_size": 6.8}, "B2GP-PLYP-D3(BJ) against ωB97M-V": {"on_each_member's_sign": {"agree": 3, "disagree": 0}, "on_each_pair's_order": {"agree": 3, "disagree": 0}, "mean_difference": -0.00667, "mean_absolute_difference_as_percent_of_the_mean_size": 0.1, "mean_absolute_difference_in_changes_between_members_as_percent_of_their_mean_size": 1.9}, "CCSD(T) against ωB97M-V": {"on_each_member's_sign": {"agree": 3, "disagree": 0}, "on_each_pair's_order": {"agree": 3, "disagree": 0}, "mean_difference": 0.0233, "mean_absolute_difference_as_percent_of_the_mean_size": 0.2, "mean_absolute_difference_in_changes_between_members_as_percent_of_their_mean_size": 2.9}}}, {"quantity": "the threshold at 0 K of dissociative attachment, with the electron on what remains, in eV", "methods_and_checks": ["A threshold is the least energy that an electron has to bring for the parts at rest, with no barrier or resonance calculated, and a negative one means that the step gives out energy. Single points in PySCF, in a triple-zeta basis with diffuse functions (quadruple zeta for CCSD(T)), on ωB97X-D3(BJ) structures, with a shared spin–orbit shift and, unless the value is vertical, zero-point energy. A member may never have been made. Each ion has the lowest form that any start reached. Other isomers weren't searched for, and may lie lower. Thresholds of attachment aren't checked against measurements."], "members": [{"member": "e⁻ + ZrCl(OEt) → Zr(OEt)⁻ + Cl", "note": "The singlet of ZrCl(OEt) lies too close to its triplet to be sure of its spin. In the reference determinant of B2GP-PLYP-D3(BJ), Zr(OEt)⁻ is a mixture of spins (⟨S²⟩ is 2.30, against 2.00 for a pure triplet), which makes B2GP-PLYP-D3(BJ) less sure.", "ωB97M-V": 4.75, "PBE0-D3(BJ)": 4.8, "r²SCAN-D4": 4.87, "B2GP-PLYP-D3(BJ)": 4.97, "CCSD(T)": 4.65}, {"member": "e⁻ + ZrCl2(OEt) → ZrCl(OEt)⁻ + Cl", "ωB97M-V": 4.3, "PBE0-D3(BJ)": 4.46, "r²SCAN-D4": 4.53, "B2GP-PLYP-D3(BJ)": 4.38, "CCSD(T)": 4.24}, {"member": "e⁻ + ZrCl3(OEt) → ZrCl2(OEt)⁻ + Cl", "ωB97M-V": 4.04, "PBE0-D3(BJ)": 4.18, "r²SCAN-D4": 4.3, "B2GP-PLYP-D3(BJ)": 4.14, "CCSD(T)": 3.98}], "agreement": {"margin": 0.05, "all methods": {"on_each_member's_sign": {"agree": 3, "disagree": 0}, "on_each_pair's_order": {"agree": 3, "disagree": 0}}, "PBE0-D3(BJ) against ωB97M-V": {"on_each_member's_sign": {"agree": 3, "disagree": 0}, "on_each_pair's_order": {"agree": 3, "disagree": 0}, "mean_difference": 0.117, "mean_absolute_difference_as_percent_of_the_mean_size": 2.7, "mean_absolute_difference_in_changes_between_members_as_percent_of_their_mean_size": 15.5}, "r²SCAN-D4 against ωB97M-V": {"on_each_member's_sign": {"agree": 3, "disagree": 0}, "on_each_pair's_order": {"agree": 3, "disagree": 0}, "mean_difference": 0.203, "mean_absolute_difference_as_percent_of_the_mean_size": 4.7, "mean_absolute_difference_in_changes_between_members_as_percent_of_their_mean_size": 19.7}, "B2GP-PLYP-D3(BJ) against ωB97M-V": {"on_each_member's_sign": {"agree": 3, "disagree": 0}, "on_each_pair's_order": {"agree": 3, "disagree": 0}, "mean_difference": 0.133, "mean_absolute_difference_as_percent_of_the_mean_size": 3.1, "mean_absolute_difference_in_changes_between_members_as_percent_of_their_mean_size": 19.7}, "CCSD(T) against ωB97M-V": {"on_each_member's_sign": {"agree": 3, "disagree": 0}, "on_each_pair's_order": {"agree": 3, "disagree": 0}, "mean_difference": -0.0733, "mean_absolute_difference_as_percent_of_the_mean_size": 1.7, "mean_absolute_difference_in_changes_between_members_as_percent_of_their_mean_size": 5.6}}}]}